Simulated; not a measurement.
{"formula": "Sr2FeSnO6", "space_group": "Fm-3m", "property": "magnetic ground state among collinear orders", "method": {"name": "r²SCAN+U (U = 2.5 eV on Fe)", "program": "dft", "known_error": "On oxides and halides with a U in our tests, it told rightly whether a magnet has a net moment or is an antiferromagnet in 158 of 184, missed measured ordered moments by 0.3 μB on average, and gave an order to 10 of 11 that really have none. Its competing phases and elements may have used one too. Put on one zero, their energies agreed within 0.13 meV per atom in nine of ten, but about one magnetic run in fifty ended in another state."}, "notes": ["The moments are spins alone, and a site's is that within a sphere whose radius is about 0.4 of its atom's shortest bond.", "The values with spin–orbit coupling rest on a further run, with no atom moved and the spins started along c. All the others leave it out.", "The polarisation is averaged over about 0.1 eV."], "caution": "Some of these results are doubtful; see the notes after them.", "structure": {"cell": {"a": 7.924}, "sites": [["Sr", "8c", 0.25, 0.25, 0.25], ["Fe", "4a", 0, 0, 0], ["Sn", "4b", 0.5, 0.5, 0.5], ["O", "24e", 0.2439, 0, 0]], "relaxed_in": "r²SCAN+U (U = 2.5 eV on Fe)", "starting_structure": "a calculated one from the Alexandria database"}, "values": {"magnetic_order": "ferromagnetic", "kind_of_order_is_decided_in_this_method": true, "net_moment_μB_per_formula_unit": 4.0, "magnetisation_T": 0.37, "site_moments_μB": {"Fe": 3.57}, "spin_polarisation_at_fermi_level_percent": 100, "whole_band_gap_of_the_insulating_spin_eV": 2.15, "with_spin_orbit": {"sizes_of_spin_moments_μB": {"Fe": 3.57}, "net_spin_moment_μB_per_formula_unit": 4.0}, "without_it_on_the_same_k_points": {"sizes_of_spin_moments_μB": {"Fe": 3.57}, "net_spin_moment_μB_per_formula_unit": 4.0}, "list_of_orders": [{"order": "parallel spins", "energy_meV_per_magnetic_atom": 0}, {"order": "spins opposed in 1/4 of the Fe–Fe pairs at 5.60 Å", "energy_meV_per_magnetic_atom": 30}, {"order": "spins opposed in half of the Fe–Fe pairs at 5.60 Å", "energy_meV_per_magnetic_atom": 61}, {"order": "spins opposed in 2/3 of the Fe–Fe pairs at 5.60 Å", "energy_meV_per_magnetic_atom": 141}]}, "ground_state": {"method": "r²SCAN+U", "program": "dft", "energy_above_hull_meV_per_atom": 61}, "notes_on_the_results": {"notes": ["By their coarse meshes of k-points, the list's energies can be several meV off.", "Another structure of this formula, one from the Materials Project in space group Cmmm, lies 20 meV per atom below the crystal.", "This is the lowest state found from five collinear starts. The list's distances and energies, per Fe, are from rougher runs with fewer k-points, on the structure relaxed from parallel spins. With the two compared states relaxed and with the full k-points, the best other state of short period (spins opposed in half of the pairs at 5.60 Å) lies 57 meV per Fe higher. An order that turns over less often, as with two layers up and two down, or unevenly, as with one spin in four, lies closer to parallel spins, at +29 meV per Fe with the full k-points, but isn't counted as the best other state. The list leaves out the state without moments, which lies at +2657.", "The Fe ions lie on a symmetry axis and, by a rough count from the net moment, may have their d level partly filled, and no run started from a Jahn–Teller distortion that alternates from ion to ion. So r²SCAN+U could have missed a gap that needs such a distortion, or an order of the orbitals or charges.", "The electrons with a U may settle in several states, and this is the lowest that a search found in this cell.", "It is a half-metal, with its gap in the minority spin.", "The crystal comes out as a metal with its U, which suits insulators: a U favours moments, and an order of charges or orbitals that would open a gap can be missed."]}}